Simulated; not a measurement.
{"formula": "LiAgGeF6", "space_group": "P-31c", "property": "refractive index and optical absorption", "method": {"name": "r²SCAN by independent particles, moved to HSE06's gap, without excitons, local fields, phonons or spin–orbit coupling", "program": "dft", "known_error": "In our tests on 54 crystals with direct gaps over 1.2 eV, it missed the refractive index measured below the gap by 3% on average, while Abbe numbers were about a quarter too high, and absorption near the edge was often only half the measured."}, "notes": ["The onsets rest on HSE06's gap, which is too narrow in such halides, and leave out excitons, which lower a real edge and so take back part of that error. In our tests on five, that gap lay from 1.5 eV under the measured edge of absorption to 0.3 above it.", "The remaining notes are on the crystal's structure and ground state.", "r²SCAN puts Cu's and Ag's filled d levels too high, so such a compound's gap is typically 1 to 2 eV too narrow, and can close."], "caution": "Some of these results are doubtful; see the notes after them.", "structure": {"cell": {"a": 5.09, "c": 10.406}, "sites": [["Li", "2c", "1/3", "2/3", 0.25], ["Ag", "2b", 0, 0, 0], ["Ge", "2d", "2/3", "1/3", 0.25], ["F", "12i", 0.0308, 0.3858, 0.6516]], "relaxed_in": "r²SCAN", "starting_structure": "a calculated one from the Alexandria database"}, "values": {"refractive_index_at_long_wavelengths": 1.46, "electronic_permittivity": 2.14, "refractive_index_at_589_nm": 1.47, "birefringence_at_long_wavelengths": 0.002, "birefringence_at_589_nm": 0.002, "abbe_number": 75, "onset_of_direct_absorption_at_1_per_μm_eV": 5.21, "onset_above_band_gap_eV": 0.59, "onset_of_direct_absorption_at_10_per_μm_eV": 8.3, "direct_absorption_at_589_nm_per_μm": 0, "efficiency_of_an_ideal_solar_cell_0.5_μm_thick_by_direct_absorption_percent": 0.0}, "ground_state": {"method": "r²SCAN", "program": "dft", "energy_above_hull_meV_per_atom": 7, "magnetic_order": "none"}, "notes_on_the_results": {"notes": ["Every transition is moved up by 1.57 eV, which makes the least direct gap 4.62 eV, as in HSE06. That is also its band gap.", "The transition across r²SCAN's least direct gap, at Γ, is forbidden or nearly so: its Kane energy 2|p|²/m is under 0.01 eV. No transition at that point up to 3.0 eV higher has a mean Kane energy of 1 eV.", "Direct absorption that is under 1 per μm, but can still matter in a thick piece, begins at the least direct gap of 4.62 eV.", "The polarisations' onsets lie close together: their spread, from where one reaches 1 per μm to where all do, is 0.06 eV.", "Up to 12 eV, the mean ε₂, smoothed by 0.1 eV, has a peak of 1.6 at 11.0 eV.", "Spin–orbit coupling, which is left out, narrows the band gap by 0.10 eV, and may move the onsets by as much."]}, "run_times": {"this_property": ["HSE06 single point with band energies (18 atoms, 32 k-points, bands at 2 k-points): 15 s on 16 vCPUs (AMD EPYC).", "r²SCAN single point with independent-particle optics (18 atoms, 75 k-points, 130 bands, k·p interpolation between the k-points): 50 s on 4 vCPUs (Intel Xeon).", "r²SCAN single point with independent-particle optics (18 atoms, 75 k-points, 1 k-point for the optics, 28 empty bands): 8 s on 4 vCPUs (Intel Xeon).", "Together these used 7.9 vCPU-minutes."]}}